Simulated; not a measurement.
{"title": "C in place of Sb, by its depth in AlSb(110)", "sort": "surface segregation", "process": "epitaxy on AlSb from the vapour, or its doping, pretreatment or contamination", "equation": "C (deep) + Sb (shallow) → C (shallow) + Sb (deep)", "surface": "AlSb(110): unreconstructed, and the face of cleavage rather than the usual one of growth. It is clean.", "series": [{"series": "surface segregation, as the crystal changes (dopant: C; its sublattice: anion sites; face: (110); cover: none)", "what_changes": "the crystal", "here": "AlSb"}, {"series": "surface segregation, as the dopant changes (its sublattice: anion sites; crystal: AlSb; face: (110); cover: none)", "what_changes": "the dopant", "here": "C"}], "method": {"slab": "The slab has 9 atomic layers, and was built at the bulk's r²SCAN+rVV10 lattice constants. Its lowest layer is held, as is the underside's ending of H. The top's reconstruction and cover were chosen, and weren't tested against others. The dopant was relaxed from the lattice's sites. No other form, such as an interstitial, was searched for. For this record DFT relaxed all but the 24 held atoms of the slab's 120 (Al₅₄Sb₅₃CH₁₂), in a periodic cell of 13.06 by 12.32 Å at 90° (1.61 nm²) that is 32.5 Å high.", "dft": "Plane-wave PAW DFT in our DFT code, with a cutoff of 510 eV (around which the plane waves fade out), a 2×2 mesh of k-points shifted from Γ by 0.5 and 0.5 of a step, Gaussian smearing of 0.02 eV and a dipole correction. Structures were converged on r²SCAN+rVV10's own forces, to 0.03 eV/Å unless a doubt says otherwise, by our optimiser, in which a learned potential only chooses the next point. Each energy is then a single point with a search for lower electronic states, magnetic ones included. The values in HSE06-D3(BJ), rev-vdW-DF2 and RPBE are such single points on r²SCAN+rVV10's structures, and not those methods' own minima or saddles. RPBE has no dispersion term, so can put a state that dispersion binds, as it does a large adsorbed molecule, far too high.", "search": "Each slab was relaxed by DFT from the built lattice, with no search for rebuilt forms, so a lower form may exist.", "warnings": "The optimiser's points go through the program's interface for dynamics, which can warn of a trajectory's energy whenever the search jumps to an unrelated structure. A real change of electronic state at a given structure shows against its single point, and is then listed as a doubt."}, "known_errors": ["This sort of step missed our check against measurements. Against 6 measured segregation enthalpies on Si(001) and Ge(001), r²SCAN+rVV10 was off by 0.29 eV on average (53% of their mean size), and too low in 4. On the same structures the error was 0.30 eV (53%) in HSE06-D3(BJ), 0.26 eV (47%) in rev-vdW-DF2, 0.28 eV (51%) in RPBE. Of 9 differences over 0.3 eV between those cases, r²SCAN+rVV10 had the right sign in 8, and was off by 0.39 eV (72%) on average. The references are all one laboratory's, from growth that may not have reached equilibrium, and no compound was checked.", "On our structures, mostly of non-metals, VASP's single points repeated 133 of r²SCAN+rVV10's barriers to 0.008 eV on average (1% of their mean size), and 159 reaction energies to 0.012 eV (1%). A finer k-mesh moved such values by under 0.01 eV on average (under 1%), and by 0.17 eV at most.", "Segregation energies can depend more on the k-mesh than that average, where the dopant gives a carrier. A dopant can also give its carrier to the surface's own states, and its energy then needn't have levelled off by the deep reference's layer.", "Energies are electronic ones, extrapolated to no smearing, with no zero-point, thermal or entropy terms and no spin–orbit coupling. They hold for this slab and coverage, and the slab's size wasn't varied for this case."], "values": [{"quantity": "segregation energy to the top atomic layer", "definition": "The neutral slab's energy with the C atom there, less that with it in the sixth atomic layer, so it's negative where the shallower site is favoured. There is one C atom to 161 Å² of the face, so neither state is the dilute bulk's.", "eV": {"r²SCAN+rVV10": 0.06, "HSE06-D3(BJ)": -0.19, "rev-vdW-DF2": 0.35, "RPBE": 0.26}, "agreement": "The slab's 3 methods with dispersion disagree on the sign, and span 0.54 eV. RPBE, without dispersion, has the same sign as r²SCAN+rVV10."}, {"quantity": "segregation energy to the second atomic layer", "definition": "As for the value before, at this site.", "eV": {"r²SCAN+rVV10": -0.37, "HSE06-D3(BJ)": -0.44, "rev-vdW-DF2": -0.29, "RPBE": -0.31}, "agreement": "The slab's 3 methods with dispersion agree on the sign, and span 0.15 eV, or 41% of r²SCAN+rVV10's value. RPBE, without dispersion, has the same sign as r²SCAN+rVV10."}, {"quantity": "segregation energy to the third atomic layer", "definition": "As for the value before, at this site.", "eV": {"r²SCAN+rVV10": 0.07, "HSE06-D3(BJ)": 0.03, "rev-vdW-DF2": 0.1, "RPBE": 0.12}, "agreement": "The slab's 3 methods with dispersion agree on the sign, and span 0.07 eV. RPBE, without dispersion, has the same sign as r²SCAN+rVV10."}, {"quantity": "segregation energy to the fourth atomic layer", "definition": "As for the value before, at this site.", "eV": {"r²SCAN+rVV10": -0.07, "HSE06-D3(BJ)": -0.08, "rev-vdW-DF2": -0.06, "RPBE": -0.06}, "agreement": "The slab's 3 methods with dispersion agree on the sign, and span 0.02 eV. RPBE, without dispersion, has the same sign as r²SCAN+rVV10."}], "notes": ["HSE06-D3(BJ)'s values are less sure, since the program warned of the state “C in the second atomic layer”, the state “C in the third atomic layer”, the state “C in the fourth atomic layer” and the state “C in the sixth atomic layer” (gap may close).", "In HSE06-D3(BJ) the atoms' moments differ much from r²SCAN+rVV10's in the state “C in the sixth atomic layer”."], "states": {"about": "All of these are r²SCAN+rVV10's, unless a key names another method. An atom's number is its place in the cell, and a bonded neighbour is any atom within about 1.3 times the sum of the covalent radii, which at a saddle can be a mere contact. Atoms' moments are Hirshfeld's. A slab's gap and edges are those of the whole thin slab at its k-points, surface states and underside included, so they aren't the material's own. Those points omit Γ, so they can overstate even the slab's gap, and serve only to compare states. The dipole is the whole cell's, and is positive where its positive end is on top.", "each": [{"state": "C in the top atomic layer", "formula": "Al₅₄Sb₅₃CH₁₂", "forms_relaxed_by_dft": 1, "bonded_neighbours_Å": {"C4": "Al7 1.96, Al8 1.96, Al16 1.98"}, "bader_charges_e": {"C4": -2.36}, "moments_muB": {"cell": 1.0, "C4": 0.56}, "gap_eV": {"r²SCAN+rVV10": 0.63, "HSE06-D3(BJ)": 0.99}, "band_edges_from_the_vacuum_eV": {"r²SCAN+rVV10": {"highest_filled": -5.13, "lowest_empty": -4.5}, "HSE06-D3(BJ)": {"highest_filled": -5.26, "lowest_empty": -4.27}}, "dipole_e_Å": 0.2, "positions_Å": "C4 2.18 4.70 24.02; Al7 0.36 5.42 24.14; Al8 3.99 5.42 24.14; Al16 2.18 3.20 22.74"}, {"state": "C in the second atomic layer", "formula": "Al₅₄Sb₅₃CH₁₂", "forms_relaxed_by_dft": 1, "bonded_neighbours_Å": {"C20": "Al8 1.97, Al32 2.02, Al22 2.03, Al23 2.03"}, "bader_charges_e": {"C20": -2.94}, "moments_muB": {"cell": 0.92}, "gap_eV": {"r²SCAN+rVV10": 0.05, "HSE06-D3(BJ)": 0.11}, "band_edges_from_the_vacuum_eV": {"HSE06-D3(BJ)": {"highest_filled": -5.49, "lowest_empty": -5.39}}, "dipole_e_Å": -0.08, "positions_Å": "Al8 4.36 6.23 23.71; C20 4.36 7.66 22.36; Al22 2.70 8.81 22.54; Al23 6.01 8.81 22.54; Al32 4.36 6.47 20.73"}, {"state": "C in the third atomic layer", "formula": "Al₅₄Sb₅₃CH₁₂", "forms_relaxed_by_dft": 1, "bonded_neighbours_Å": {"C28": "Al40 2.02, Al16 2.03, Al31 2.04, Al32 2.04"}, "bader_charges_e": {"C28": -2.89}, "moments_muB": {"cell": 0.71}, "gap_eV": {"r²SCAN+rVV10": 0.03, "HSE06-D3(BJ)": 0.09}, "dipole_e_Å": 0.02, "positions_Å": "Al16 2.18 3.44 22.01; C28 2.18 4.59 20.33; Al31 0.51 5.75 20.35; Al32 3.85 5.75 20.35; Al40 2.18 3.38 18.71"}, {"state": "C in the fourth atomic layer", "formula": "Al₅₄Sb₅₃CH₁₂", "forms_relaxed_by_dft": 1, "bonded_neighbours_Å": {"C44": "Al32 2.02, Al56 2.03, Al46 2.04, Al47 2.04"}, "bader_charges_e": {"C44": -2.89}, "gap_eV": {"r²SCAN+rVV10": 0.01, "HSE06-D3(BJ)": 0.07}, "dipole_e_Å": 0.09, "positions_Å": "Al32 4.36 6.47 19.82; C44 4.36 7.64 18.17; Al46 2.68 8.81 18.20; Al47 6.03 8.81 18.20; Al56 4.36 6.45 16.53"}, {"state": "C in the sixth atomic layer", "formula": "Al₅₄Sb₅₃CH₁₂", "forms_relaxed_by_dft": 1, "bonded_neighbours_Å": {"C68": "Al56 2.03, Al80 2.03, Al71 2.04, Al70 2.04"}, "bader_charges_e": {"C68": -2.88}, "gap_eV": {"r²SCAN+rVV10": 0.0, "HSE06-D3(BJ)": 0.07}, "dipole_e_Å": 0.27, "positions_Å": "Al56 4.35 6.45 15.48; C68 4.36 7.62 13.82; Al70 2.68 8.80 13.83; Al71 6.03 8.80 13.82; Al80 4.36 6.43 12.17"}]}, "run_times": ["r²SCAN+rVV10 relaxation in our DFT code, with the learned potential PET-MAD choosing the steps, 5 runs (120 atoms): 590 to 1,156 s each on 32 vCPUs (AMD EPYC, Intel Xeon).", "r²SCAN+rVV10 single point in our DFT code, with a search for lower electronic states, 5 runs (120 atoms): 162 to 665 s each on 32 vCPUs (AMD EPYC, Intel Xeon).", "rev-vdW-DF2 single point in our DFT code, with a search for lower electronic states, 5 runs (120 atoms): 108 to 216 s each on 32 vCPUs (AMD EPYC, Intel Xeon).", "RPBE single point in our DFT code, with a search for lower electronic states, 5 runs (120 atoms): 113 to 248 s each on 32 vCPUs (AMD EPYC, Intel Xeon).", "HSE06-D3(BJ) single point in our DFT code, with a search for lower electronic states, 5 runs (120 atoms): 32 to 45 s each on one H100."]}